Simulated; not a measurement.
{"formula": "Bi2HfF11", "space_group": "Ibam", "property": "electric field gradients and quadrupole couplings", "method": {"name": "r²SCAN", "program": "dft", "known_error": "In our tests on 74 crystals, 83 quadrupole couplings of various elements lay typically 10% from the measured ones, and within 25% four times in five, though small ones can be far off."}, "notes": ["The gradients are for atoms at rest. Vzz is the tensor's principal value of largest size. A coupling is the size of eQVzz/h, for the isotope's tabulated quadrupole moment Q (Stone, IAEA, INDC(NDS)-0833, 2021, and for Bi arXiv:2503.19488). A site's number counts its element's sites in the structure's order. The gradients are calculated with harder PAW data than usual, which can change the gradients at elements other than Bi by about a tenth.", "Spin–orbit coupling is left out, which can move the gradients at and beside Bi and Hf. In our tests it moved some heavy elements' by next to nothing, and Bi's in Bi₂Se₃ by over half."], "caution": "Some of these results are doubtful; see the notes after them.", "values": {"sites": {"Bi": {"Vzz_1e21_V_per_m2": -24.5, "asymmetry": 0.96, "Vzz_axis": "towards a neighbouring F", "isotope": "209Bi", "quadrupole_coupling_size_MHz": 250, "highest_NQR_line_MHz": 38.4}, "Hf": {"Vzz_1e21_V_per_m2": 11.5, "asymmetry": 0.68, "isotope": "177Hf", "quadrupole_coupling_size_MHz": 940, "highest_NQR_line_MHz": 192}, "F1": {"Vzz_1e21_V_per_m2": 17.7, "asymmetry": 0.32}, "F2": {"Vzz_1e21_V_per_m2": 16.8, "asymmetry": 0.08}, "F3": {"Vzz_1e21_V_per_m2": 13.2, "asymmetry": 0.24}, "F4": {"Vzz_1e21_V_per_m2": 11.8, "asymmetry": 0.22}}}, "structure": {"cell": {"a": 8.157, "b": 10.21, "c": 10.478}, "sites": [["Bi", "8j", 0.1453, 0.3161, 0], ["Hf", "4a", 0, 0, 0.25], ["F", "4d", 0.5, 0, 0], ["F", "8j", 0.1297, 0.7149, 0], ["F", "16k", 0.0938, 0.1682, 0.1507], ["F", "16k", 0.1943, 0.0644, 0.3625]], "relaxed_in": "r²SCAN", "starting_structure": "a calculated one from the Alexandria database"}, "ground_state": {"method": "r²SCAN", "program": "dft", "energy_above_hull_meV_per_atom": 85, "magnetic_order": "none"}, "notes_on_the_results": {"notes": ["By Löwdin's projections, Bi's p orbital along the axis of Vzz holds 0.43 electrons, and the two across it 0.40 each on average. These counts move charge from anions to cations, so they compare only between sites with like neighbours, and to about 0.03 electron. In our tests an imbalance of under 0.2 electron followed the gradient poorly.", "At Hf, F1, F2, F3 and F4, a coarser mesh of k-points may change the gradient by up to a quarter, or by 0.04 × 10²¹ V/m² where it is small.", "Where the asymmetry is near 1, Vzz's sign and axis say little.", "The remaining notes are on the crystal's structure and ground state.", "The ground state's Fermi level lies about 0.6 eV below a gap of about 4.8 eV, with 2 holes between them for every 28 atoms.", "By the formula's charges, its Bi has a partly filled s shell, so in the real crystal those ions may split into two valences and open a gap. In our tests BaBiO₃, SrBiO₃ and BiO₂ were metals with one Bi site, but had gaps in lower forms with two."]}, "run_times": {"this_property": ["r²SCAN single point with electric field gradients, 2 runs (28 atoms, 800 eV cutoff): 35 s (5×5×5 k-mesh) and 71 s (256 k-points) on 16 vCPUs (AMD EPYC).", "r²SCAN single point (28 atoms, 6×6×6 k-mesh): 21 s on 16 vCPUs (AMD EPYC).", "Together these used 34 vCPU-minutes."]}}